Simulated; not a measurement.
{"formula": "TiPdZn", "space_group": "I4mm", "property": "Bader charges", "method": {"name": "r²SCAN, with Bader's analysis of the density", "program": "our DFT code", "known_error": "In our tests on over 100 crystals, our DFT code's and VASP's mean charges of an element differed by 0.01 e in the median, and by about 0.3 e at most, in perchlorates, where our DFT code's match a calculation with all the electrons."}, "notes": ["A Bader charge is not an oxidation state: in a salt it's usually smaller, and in an alloy it also counts how the atoms share the space.", "Our own script averages the atoms' charges, and gives any maximum of the density on a bond between two like atoms of a non-metal or metalloid to those atoms.", "Electrons between the atoms, as in an electride, count as an atom's unless the density has a maximum there.", "The remaining notes are on the crystal's structure and ground state.", "r²SCAN can give a metal moments that are too large, or that the real one lacks, and can choose the wrong order."], "caution": "The crystal's structure or ground state is in some doubt; see the notes after the results.", "structure": {"cell": {"a": 3.254, "c": 8.454}, "sites": [["Ti", "2a", 0, 0, 0], ["Pd", "2a", 0, 0, 0.3283], ["Zn", "2a", 0, 0, 0.6689]], "relaxed_in": "r²SCAN", "starting_structure": "a calculated one from the Open Quantum Materials Database"}, "values": {"mean_charges_e": {"Ti": 1.36, "Pd": -1.06, "Zn": -0.29}, "mean_basin_volumes_Å3": {"Ti": 10.6, "Pd": 19.4, "Zn": 14.7}}, "ground_state": {"method": "r²SCAN", "program": "our DFT code", "energy_above_hull_meV_per_atom": 28, "magnetic_order": "antiferromagnetic"}, "notes_on_the_results": {"notes": ["The remaining notes are on the crystal's structure and ground state.", "The crystal lies 28 meV per atom above another structure of this formula, one built by analogy with a form of TiPtAl, in space group P6_3/mmc."]}, "run_times": {"this_property": ["Our DFT code, r²SCAN single point with Bader charges (6 atoms, 2,400 k-points, spin-polarised): 51 s on 16 vCPUs (Intel Xeon)."]}}